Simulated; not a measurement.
{"formula": "Li2Mn(SO4)2", "space_group": "P2_1/c", "property": "Bader charges", "method": {"name": "r²SCAN+U (U = 1.7 eV on Mn), with Bader's analysis of the density", "program": "our DFT code", "known_error": "In our tests on over 100 crystals, our DFT code's and VASP's mean charges of an element differed by 0.01 e in the median, and by about 0.3 e at most, in perchlorates, where our DFT code's match a calculation with all the electrons."}, "notes": ["A Bader charge is not an oxidation state: in a salt it's usually smaller, and in an alloy it also counts how the atoms share the space.", "Our own script averages the atoms' charges, and gives any maximum of the density on a bond between two like atoms of a non-metal or metalloid to those atoms.", "The remaining notes are on the crystal's structure and ground state.", "In our tests on oxides of divalent Mn or Ni, the gap in r²SCAN with a U was mostly too narrow, by up to 1.8 eV.", "r²SCAN+U can choose the wrong magnetic order, or give one to a crystal that really has none."], "structure": {"cell": {"a": 4.991, "b": 8.321, "c": 8.852, "beta": 121.07}, "sites": [["Li", "4e", 0.0181, 0.1305, 0.6047], ["Mn", "2a", 0, 0, 0], ["S", "4e", 0.3315, 0.6976, 0.2984], ["O", "4e", 0.1768, 0.5857, 0.1494], ["O", "4e", 0.1914, 0.6392, 0.7456], ["O", "4e", 0.2886, 0.6467, 0.4449], ["O", "4e", 0.3295, 0.2037, 0.1372]], "relaxed_in": "r²SCAN+U (U = 1.7 eV on Mn)", "starting_structure": "a calculated one from the Materials Project"}, "values": {"mean_charges_e": {"Li": 0.91, "Mn": 1.64, "S": 4.11, "O": -1.46}, "mean_basin_volumes_Å3": {"Li": 3.1, "Mn": 10.2, "S": 3.4, "O": 16.2}}, "ground_state": {"method": "r²SCAN+U", "program": "our DFT code", "energy_above_hull_meV_per_atom": 0, "magnetic_order": "antiferromagnetic"}, "notes_on_the_results": {"notes": ["The basins leave out 3% of the cell, where the density is under 0.001 electrons per bohr³."]}, "run_times": {"this_property": ["Our DFT code, r²SCAN+U single point with Bader charges (26 atoms, 144 k-points, spin-polarised): 51 s on 16 vCPUs (AMD EPYC)."]}}